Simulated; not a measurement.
{"molecule": "LuH", "what": "How lutetium monohydride ionises, takes up an electron and breaks into ions, in the gas", "formula": "HLu", "about": "Each species is calculated as one molecule in vacuum, in its lowest form found. Molecules are chosen to fill series, and some have never been made.", "series": ["The ions of MH, in the gas", "The ions of LuX, in the gas", "The ions of LuHₙ, in the gas", "Ions by the loss of H from MH, in the gas", "Ions by the loss of X from LuX, in the gas", "Ions by the loss of H from LuHₙ, in the gas"], "method": {"program": "PySCF 2.15.1, with density fitting. Our own code converges most of its orbitals, by direct minimisation, moves the atoms, and does some of its sums in a faster order.", "structures": "Relaxed in ωB97X-D3(BJ) and def2-TZVP (def2-SVP on C and H past 12 atoms), with core potentials beyond Kr, and with diffuse s and p functions for an anion. Differences of its forces gave the harmonic vibrations. Hirshfeld's charges and spins rest on spherical, spin-restricted Hartree–Fock atoms in their ground configurations, with fractional fillings.", "search": "A neutral's shapes, conformers and spins were searched with the learned potential OrbMol-v2, and then with DFT. Each ion was relaxed in its likely spins, first in def2-SVP, from the neutral's structure, from forms that the potential proposed and, with up to 8 atoms, from stretched and bent ones. It's the lowest form that any start reached, even if its bonds changed. Other isomers weren't searched for, and may lie lower.", "energies": "Differences of single points on those structures, with all electrons and scalar relativity (X2C), in x2c-TZVPPall with diffuse s, p and d functions (on H, x2c-TZVPall with a diffuse s). Each electronic state is the lowest found in ωB97X-D3(BJ), and the other methods start from it. Open shells are unrestricted, and so is a singlet where that was found to lower it. The main method is ωB97M-V, whose VV10 term is added after convergence, and B2GP-PLYP is a double hybrid. Each species has the spin that is lowest in ωB97M-V, unless all three other functionals put another lower. PBE0, and r²SCAN more so, tend to spread a hole or an extra electron too widely, which makes such ions too stable. An anion counts only if it holds its electron, in ωB97M-V and at its own structure, since the energy of one that doesn't depends on the basis.", "CCSD(T)": "On BHandHLYP's determinant of the same state, in x2c-QZVPPall with diffuse s to f functions (on H, x2c-TZVPPall with diffuse s and p). The empty orbitals are cut to the natural ones with fillings over about 10⁻⁴, and MP2 adds the rest. The valence is correlated, with the outer core of groups 1 to 12 and the filled d shell of groups 13 and 14. It isn't extrapolated to a complete basis.", "shared_terms": "Every method's value includes the same spin–orbit shift, from two-component X2C with Boettger's screening, in a split-valence basis, with 30% exact and 70% non-collinear Slater exchange, whose spin part is scaled where a transition metal's spin would otherwise change. In tests that scaling itself lowered a state by up to 0.14 eV (2% of an ionisation energy), and which states had it isn't recorded. The shift can also miss much of a degenerate level's lowering, which matters most in small radicals of heavy metals. Adiabatic values and thresholds are for 0 K, with the same unscaled zero-point energies. Vertical ones have none. An affinity is positive where the anion lies below the neutral."}, "checks_against_measurements": ["On 24 measured vertical ionisation energies of transition metals' compounds (d⁰ and d¹⁰ halides and oxides, metallocenes and two carbonyls), ωB97M-V is off by a mean of 0.22 eV (2.3%), which passes the limit of 5% that was set beforehand, as do its trends. It had no case like this one, so this counts as unchecked.", "On 23 measured adiabatic ionisation energies of transition metals' compounds (small oxides, carbonyls, Cp compounds and three monofluorides), ωB97M-V is off by a mean of 0.22 eV (2.9%), which passes the limit of 5% that was set beforehand, as do its trends. It had no case like this one, so this counts as unchecked.", "On 16 measured thresholds of dissociative ionisation (of halomethanes, three hydrides and three carbonyls), ωB97M-V is off by a mean of 0.25 eV (2.1%), which passes the limit of 3% that was set beforehand, as do its trends. It had no case like this one, so this counts as unchecked.", "Vertical affinities and the other thresholds have no check of their own."], "check_of_the_search": "120 of these molecules, of up to 25 atoms, were drawn at random and calculated again from other starts, with twice the search. Of 63 main-group ones, 59 kept their ionisation energies and adiabatic affinity within 0.05 eV (about 0.5% of an ionisation energy), and in 1 a value changed by over 0.2 eV or only one search found the ion. Of 57 with a transition metal, 54 kept their ionisation energies and adiabatic affinity within 0.05 eV (about 0.5% of an ionisation energy), and in none a value changed by over 0.2 eV or only one search found the ion.", "check_in_a_second_code": "Psi4 1.11 repeated ωB97M-V's single points for 56 small molecules drawn at random, from its own first guess and with no search for the electronic state. Of 99 adiabatic ionisation energies and affinities, 88 agree within 0.02 eV (about 0.2% of an ionisation energy, or 1% of an affinity), and 9 differ by over 0.1 eV. In 8 of those Psi4's total energies are the higher, as they would be if it stopped in a higher state. The median difference is 0.3 meV. ", "doubts": ["One determinant may give only part of the spin–orbit lowering of the free Lu, so thresholds that produce it may be too high.", "Some of these results are doubtful; see the notes after them."], "ionisation": {"vertical_ionisation_energy": {"eV": {"ωB97M-V": 6.81, "PBE0-D3(BJ)": 6.62, "r²SCAN-D4": 6.53, "B2GP-PLYP-D3(BJ)": 6.62, "CCSD(T)": 6.73}, "agreement": "They agree on its sign, and span 0.28 eV (4% of ωB97M-V's).", "of_which_eV": {"spin–orbit": 0.01}}, "adiabatic_ionisation_energy": {"eV": {"ωB97M-V": 6.8, "PBE0-D3(BJ)": 6.6, "r²SCAN-D4": 6.51, "B2GP-PLYP-D3(BJ)": 6.61, "CCSD(T)": 6.73}, "agreement": "They agree on its sign, and span 0.29 eV (4% of ωB97M-V's).", "of_which_eV": {"zero-point": 0.01, "spin–orbit": 0.01}}, "the_ion's_relaxation_from_the_neutral's_structure_in_ωB97M-V_eV": -0.02, "the_orbital_that_is_emptied_in_ωB97M-V": {"percent_on": {"Lu 6s": 66, "H 1s": 14, "Lu 5d": 10, "beyond the free atoms' filled and partly filled shells": 10}, "rms_radius_Å": 2.0, "without_that_electron_it_is_a": "doublet"}}, "attachment": {"notes": ["At the neutral's structure, LuH⁻ isn't bound in these calculations, so no vertical affinity is given.", "The lowest form found of LuH⁻ doesn't hold its electron in ωB97M-V."]}, "breaking": {"a_threshold_is": "The least energy that an electron has to bring, for two parts at rest in their lowest forms. An ion can appear later than that, since no barrier or rate of breaking is calculated, and attachment happens only at the molecule's resonances, which aren't calculated either. A negative threshold means that the step gives out energy. To break a bond into neutrals or an ion pair, an electron usually has to excite the molecule first, which can take several eV more than the energy given. Only the breaks that are listed were calculated, and another, such as one within a ligand or the loss of H2 or HX, may need less.", "breaks": [{"parts": [{"species": "Lu", "name": "lutetium atom", "spins": {"Lu": "doublet", "Lu⁺": "singlet"}, "in_ωB97M-V_eV": {"adiabatic ionisation energy": 5.27}, "notes": ["The lowest form found of Lu⁻ doesn't hold its electron in ωB97M-V."]}, {"species": "H", "name": "hydrogen atom", "spins": {"H": "doublet", "H⁺": "singlet", "H⁻": "singlet"}, "in_ωB97M-V_eV": {"adiabatic ionisation energy": 13.45, "adiabatic electron affinity": 0.76}}], "thresholds": [{"bond dissociation energy at 0 K": "LuH → Lu + H", "eV": {"ωB97M-V": 3.14, "PBE0-D3(BJ)": 2.95, "r²SCAN-D4": 2.91, "B2GP-PLYP-D3(BJ)": 3.07, "CCSD(T)": 3.16}, "agreement": "They agree on its sign, and span 0.25 eV (8% of ωB97M-V's).", "of_which_eV": {"zero-point": -0.09, "spin–orbit": -0.11}}, {"dissociative ionisation": "e⁻ + LuH → Lu⁺ + H + 2 e⁻", "eV": {"ωB97M-V": 8.42, "PBE0-D3(BJ)": 8.5, "r²SCAN-D4": 8.79, "B2GP-PLYP-D3(BJ)": 8.22, "CCSD(T)": 8.36}, "agreement": "They agree on its sign, and span 0.57 eV (7% of ωB97M-V's).", "of_which_eV": {"zero-point": -0.09, "spin–orbit": 0.04}, "dissociation_energy_of_LuH⁺_into_these_in_ωB97M-V_eV": 1.62}, {"dissociative ionisation": "e⁻ + LuH → Lu + H⁺ + 2 e⁻", "eV": {"ωB97M-V": 16.6, "PBE0-D3(BJ)": 16.59, "r²SCAN-D4": 16.52, "B2GP-PLYP-D3(BJ)": 16.65, "CCSD(T)": 16.76}, "agreement": "They agree on its sign, and span 0.24 eV (1% of ωB97M-V's).", "of_which_eV": {"zero-point": -0.09, "spin–orbit": -0.11}, "dissociation_energy_of_LuH⁺_into_these_in_ωB97M-V_eV": 9.8}, {"dissociative attachment": "e⁻ + LuH → Lu + H⁻", "eV": {"ωB97M-V": 2.38, "PBE0-D3(BJ)": 2.37, "r²SCAN-D4": 2.23, "B2GP-PLYP-D3(BJ)": 2.56, "CCSD(T)": 2.44}, "agreement": "They agree on its sign, and span 0.33 eV (14% of ωB97M-V's).", "of_which_eV": {"zero-point": -0.09, "spin–orbit": -0.11}}, {"ion pair": "e⁻ + LuH → Lu⁺ + H⁻ + e⁻", "eV": {"ωB97M-V": 7.65, "PBE0-D3(BJ)": 7.92, "r²SCAN-D4": 8.11, "B2GP-PLYP-D3(BJ)": 7.71, "CCSD(T)": 7.64}, "agreement": "They agree on its sign, and span 0.47 eV (6% of ωB97M-V's).", "of_which_eV": {"zero-point": -0.09, "spin–orbit": 0.04}}]}], "notes": ["In ωB97M-V the lowest dissociative ionisation here is e⁻ + LuH → Lu⁺ + H + 2 e⁻, at 8.42 eV. It's the lowest in the other methods too."]}, "structures": [{"species": "LuH", "spin": "singlet", "spins_relaxed": ["singlet", "triplet"], "starts_relaxed": {"by the learned potential": 18, "by DFT": 6}, "in_ωB97X-D3(BJ)": {"parts": [{"part": "Lu", "count": 1, "Hirshfeld_charge_e": 0.27}, {"part": "H", "count": 1, "distances_Å": {"Lu–H": 1.913}, "Hirshfeld_charge_e": -0.27}], "zero_point_energy_eV": 0.094, "harmonic_wavenumbers_cm⁻¹": "1523", "atoms_Å": "Lu 0.000 0.000 0.000; H -1.578 0.367 1.017"}}, {"species": "LuH⁺", "spin": "doublet", "⟨S²⟩_in_ωB97M-V": 0.75, "starts_relaxed": {"by DFT": 4}, "in_ωB97X-D3(BJ)": {"parts": [{"part": "Lu", "count": 1, "Hirshfeld_charge_e": 1.17, "Hirshfeld_spin": 0.95}, {"part": "H", "count": 1, "distances_Å": {"Lu–H": 1.836}, "Hirshfeld_charge_e": -0.17, "Hirshfeld_spin": 0.05}], "zero_point_energy_eV": 0.108, "harmonic_wavenumbers_cm⁻¹": "1737", "atoms_Å": "Lu 0.000 0.000 0.000; H -1.533 0.271 0.973"}}], "notes_on_the_results": {"doubts": ["The spin–orbit shift, which is only rough for a transition metal's ions, is 0.11 eV for e⁻ + LuH → Lu + H⁻ (and over 0.1 eV for 2 more thresholds)."]}, "run_times": ["search over shapes, conformers and spins, with the learned potential OrbMol-v2 (2 atoms): 12 s on 4 vCPUs (AMD EPYC).", "ωB97X-D3(BJ) relaxations of a neutral species, with its vibrations, and its single points in four functionals and with spin–orbit coupling, and its ions at that structure, its Hartree–Fock orbitals and its dipole in small fields, in PySCF, 3 runs (1 to 2 atoms): 6 to 350 s each on 4 vCPUs (AMD EPYC).", "CCSD(T) in a quadruple-zeta basis, in PySCF, 7 runs (1 to 2 atoms): 4 to 76 s each on 4 vCPUs (AMD EPYC).", "ωB97X-D3(BJ) relaxations of a cation, with its vibrations, and its single points in four functionals and with spin–orbit coupling, in PySCF, 3 runs (1 to 2 atoms): 4 to 164 s each on 4 vCPUs (AMD EPYC).", "ωB97X-D3(BJ) relaxations of an anion, in PySCF, 2 runs (1 to 2 atoms): 185 to 228 s each on 4 vCPUs (AMD EPYC).", "ωB97X-D3(BJ) relaxations of an anion, with its vibrations, and its single points in four functionals and with spin–orbit coupling, in PySCF (1 atoms): 4 s on 4 vCPUs (AMD EPYC)."]}